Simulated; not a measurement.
{"formula": "V2Fe3Al3", "space_group": "Immm", "property": "magnetocrystalline anisotropy and orbital moments", "method": {"name": "r²SCAN with spin–orbit coupling, in the projected form, by second variation, summed by tetrahedra", "program": "dft", "known_error": "On 20 ferromagnetic metals in our tests, given their measured structures and orders, it had the measured easy direction for 16 and the anisotropy constant within a factor of two for 10, but another order can reverse its sign. r²SCAN has no unique form for spins that can tilt. On 60 random magnets with small cells, in the DFT code but with smearing, older PAW data and coarser k-meshes, the spin–orbit part in its multicollinear form, which we trust less, differed from the projected form's by a median of 21%, and had the other sign for 6. In the projected form, second variation came within 10% of self-consistent runs for 56 of the 58 of those that had both."}, "notes": ["The anisotropy is for 0 K, and includes the dipolar energy. We haven't tested the orbital moments against measurements.", "The remaining notes are on the crystal's structure and ground state.", "r²SCAN puts the magnetic metals Cr, Fe and Co too low in energy beside many of their compounds, so one that has been made can seem unstable, most of all where that element is among its competing phases.", "r²SCAN can give a metal moments that are too large, or that the real one lacks, and can choose the wrong order."], "values": {"anisotropy_constant_MJ_per_m3": 0.94, "anisotropy_energy_meV_per_magnetic_atom": 0.12, "easy_axis": "a", "direction_is_clear_of_the_k_point_error": true, "orbital_moments_μB": {"spins along a": {"V": -0.009, "Fe1": 0.075, "Fe2": 0.056}, "spins along c": {"V": -0.005, "Fe1": 0.055, "Fe2": 0.051}}}, "structure": {"cell": {"a": 3.01, "b": 4.163, "c": 16.368}, "sites": [["V", "4i", 0, 0, 0.2577], ["Fe", "2a", 0, 0, 0], ["Fe", "4j", 0.5, 0, 0.372], ["Al", "2c", 0.5, 0.5, 0], ["Al", "4j", 0.5, 0, 0.1211]], "relaxed_in": "r²SCAN", "starting_structure": "a calculated one from the Alexandria database"}, "ground_state": {"method": "r²SCAN", "program": "dft", "energy_above_hull_meV_per_atom": 64, "magnetic_order": "antiferromagnetic"}, "notes_on_the_results": {"notes": ["In the calculated order, spins are opposed in all of the Fe2–V pairs at 2.40 Å and in all of the V–V pairs at 2.58 Å. An element's sites are numbered as they come in the structure. The real crystal's pattern can be another.", "Spin–orbit coupling is added to the collinear state by second variation. In r²SCAN the spin moments within atomic spheres are V ±1.07, Fe1 ±1.81, Fe2 ±2.17 μB. The magnetic atoms are taken to be those of V, Fe1 and Fe2.", "The easiest direction is a. Spins along c cost 0.120 meV per magnetic atom more, and along b, the hardest, 0.120. The barrier between the first two is K = 0.94 MJ/m³, to within about 0.02 from the k-points and how they are summed.", "In meV per magnetic atom, the energy along c less that along a is made of +0.097 from spin–orbit coupling in second variation with smearing, +0.004 from removing the smearing and +0.019 from the dipolar fields between the atoms (without a sample's shape). Half the change in each element's spin–orbit energy is V +0.005, Fe +0.090, Al +0.000. That splits what two elements cause together equally between them, and would add up to the first part if second order were exact.", "Orbital moments are means over a site's atoms, projected on orthogonalised (Löwdin) atomic orbitals, in second variation, and positive where parallel to the atom's spin.", "The dipolar part is summed over the spin density of the run without spin–orbit coupling. It leaves out each atom's field on itself, taking an atom to be all the points that lie nearest to it. With touching spheres as the atoms, it would be +0.017 meV per magnetic atom, in place of +0.019.", "In its projected form, r²SCAN sees the spin density only along the direction that is being tested, so a tilt of the spins away from that direction has no exchange field.", "The finest k-mesh has 1,600 points. The directions' energies are summed on it by tetrahedra, which have no smearing but converge more slowly with the k-mesh. The density, the spin and orbital moments and the elements' shares have a Gaussian smearing of 0.1 eV. The PAW data and the cutoff, of 561 eV, are the defaults of the DFT code."]}, "run_times": {"this_property": ["r²SCAN single point (16 atoms, 200 k-points, spin-polarised): 16 s on 8 vCPUs (Intel Xeon).", "NumPy and SciPy, dipolar sum over the spin density: 5 s on 8 vCPUs (Intel Xeon).", "r²SCAN single point with force-theorem magnetic anisotropy, continued from the converged state (16 atoms, 200 k-points, 1,600-point k-mesh for the non-self-consistent bands, spin-polarised): 3.3 min on 8 vCPUs (Intel Xeon).", "Together these used 29 vCPU-minutes."]}}